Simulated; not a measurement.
{"guest": "C", "face": "CoSi₂(110)", "about": "C in place of Co, from the face inwards. That bears on whether it gathers at the face of a growing film of CoSi2, or is buried in it. The face was cut from the crystal with a = 5.35 Å, with Co and Si outermost.", "method": "Plane-wave PAW DFT in VASP 6.6.1, with its usual datasets at 450 eV. rev-vdW-DF2 made the structures, from the proposals of the learned potential PET-MAD. RPBE, BEEF-vdW and r²SCAN+rVV10 are single points on those, with all lengths scaled to each one's own lattice. The face is an ideal one, in a small cell with no other defect, and energies are electronic unless they say otherwise. The slab is Co24Si48, 9.5 Å thick with its lowest 24 atoms held, in a cell of 0.81 nm² by 23 Å. Its k-mesh is 2×2 shifted for structures and 4×4 shifted for energies, which are extrapolated from a Gaussian smearing of 0.2 eV, and have a dipole correction. The slab's runs have no spin, and each state was tested for a magnet from one start in rev-vdW-DF2. Against rev-vdW-DF2's, lengths are +0.7% in RPBE, +0.2% in BEEF-vdW, -0.7% in r²SCAN+rVV10. The guest is counted from CH4 less 2 H2, in the gas, and the atom that it replaces from ferromagnetic solid Co, which needn't be in equilibrium with this compound.", "search": "One Co atom was replaced in each of 3 of its planes. At each site, PET-MAD relaxed 32 starts up to 1.5 Å off the site, and DFT the lowest one or two that stayed within 2.4 Å of it and left the other atoms on theirs. Any structure in which whole planes of the film had slid was set aside, even if lower, since these values are for the unfaulted film. The guest may be lower between the atoms, on top of the face, or where a neighbour has filled the site, none of which is sought here, and nor is any barrier.", "known_errors": ["Our check against measurements, mostly quoted ones, had only lone atoms in pure metals, with no halogen and only two on a lattice site. It added the interstitials' zero-point energies. For the deepest H's energy against the enthalpy of solution in the bulk, in 14 cases (H), rev-vdW-DF2 was off by a mean 0.11 eV (24% of their mean size), and by 21% in the changes between them, which met our mark. The first figure is 42% in RPBE, 52% in BEEF-vdW and 23% in r²SCAN+rVV10. For the face's state against the deepest, beside the enthalpy of segregation, in 15 cases (C, S, Si and H), rev-vdW-DF2 was off by a mean 0.29 eV (23% of their mean size), and by 56% in the changes between them, which missed our mark. The first figure is 25% in RPBE, 25% in BEEF-vdW and 30% in r²SCAN+rVV10. Those on a lattice site were off by 0.70 eV (50%) and 0.75 eV (79%), against measurements that we had marked beforehand as weak.", "In random samples, the differences between a case's states and tops moved by a mean 0.01 eV (1% of their mean size) and at most 0.10 eV, in 174 cases, with two more k-points each way in rev-vdW-DF2. Lone atoms' formation energies then moved by a mean 0.01 eV (1% of their mean size) and at most 0.14 eV, in 171 cases. The Bader charges' grid wasn't tested.", "Our DFT code, a second code with its own datasets, differed on the energies between states and tops by a mean 0.02 eV (1% of their mean size) and at most 0.14 eV, in 122 cases, and in r²SCAN+rVV10 by a mean 0.02 eV (1% of their mean size) and at most 0.15 eV, in 122 cases. It didn't repeat the formation energies.", "On lattice sites, a larger slab moved those differences in rev-vdW-DF2 by a mean 0.11 eV (13% of their mean size) and at most 0.53 eV, in 18 cases, and the formation energies by a mean 0.09 eV (5% of their mean size) and at most 0.59 eV, in 20 cases.", "Between the atoms, a larger slab moved those differences in rev-vdW-DF2 by a mean 0.08 eV (4% of their mean size) and at most 0.37 eV, in 9 cases, and the formation energies by a mean 0.05 eV (4% of their mean size) and at most 0.20 eV, in 9 cases.", "With three times the starts, on the same potential, 1 of 119 states and 1 of 15 tops were new or over 0.05 eV lower."], "sites": [{"site_under_the_outermost_atoms_Å": 0.0, "the_guest_lies": "in the site", "formation_energy_eV": {"rev-vdW-DF2": 3.07, "RPBE": 3.52, "BEEF-vdW": 3.18, "r²SCAN+rVV10": 3.16, "range": "0.45 eV, 14% of their mean size", "signs": "agree"}, "energy_over_that_at_3.8_Å_eV": {"rev-vdW-DF2": -1.07, "RPBE": -1.02, "BEEF-vdW": -1.08, "r²SCAN+rVV10": -1.12, "range": "0.10 eV, 9% of their mean size", "signs": "agree"}, "in_rev-vdW-DF2": {"move_off_the_site_Å": 0.64, "height_over_the_clean_face's_outermost_atoms_Å": -0.43, "nearest_neighbours_Å": {"Si": [1.94, 1.96, 1.96, 2.0]}, "bader_charge_e": -2.33, "largest_move_of_a_film_atom_Å": 0.53, "it_and_its_neighbours_Å": "C 0.00 0.00 -0.43; Si -0.57 -0.80 -2.10; Si 1.00 -1.65 -0.08; Si -1.89 0.39 -0.08; Si 0.93 1.32 -1.61"}}, {"site_under_the_outermost_atoms_Å": 1.9, "the_guest_lies": "in the site", "formation_energy_eV": {"rev-vdW-DF2": 3.76, "RPBE": 4.18, "BEEF-vdW": 3.88, "r²SCAN+rVV10": 3.84, "range": "0.42 eV, 11% of their mean size", "signs": "agree"}, "energy_over_that_at_3.8_Å_eV": {"rev-vdW-DF2": -0.39, "RPBE": -0.36, "BEEF-vdW": -0.38, "r²SCAN+rVV10": -0.43, "range": "0.07 eV, 18% of their mean size", "signs": "agree"}, "in_rev-vdW-DF2": {"move_off_the_site_Å": 0.4, "height_over_the_clean_face's_outermost_atoms_Å": -2.11, "nearest_neighbours_Å": {"Si": [2.02, 2.05, 2.08, 2.11, 2.13]}, "bader_charge_e": -2.27, "largest_move_of_a_film_atom_Å": 0.5, "it_and_its_neighbours_Å": "C 0.00 0.00 -2.11; Si -0.19 -0.86 -0.29; Si -2.04 -0.08 -1.95; Si -0.45 -1.18 -3.76; Si -0.44 2.05 -1.89; Si 1.06 0.93 -3.71"}}, {"site_under_the_outermost_atoms_Å": 3.8, "the_guest_lies": "in the site", "formation_energy_eV": {"rev-vdW-DF2": 4.15, "RPBE": 4.54, "BEEF-vdW": 4.26, "r²SCAN+rVV10": 4.27, "range": "0.39 eV, 9% of their mean size", "signs": "agree"}, "in_rev-vdW-DF2": {"move_off_the_site_Å": 0.34, "height_over_the_clean_face's_outermost_atoms_Å": -4.13, "nearest_neighbours_Å": {"Si": [2.06, 2.07, 2.19, 2.19, 2.31, 2.31]}, "bader_charge_e": -2.1, "largest_move_of_a_film_atom_Å": 0.19, "it_and_its_neighbours_Å": "C 0.00 0.00 -4.13; Si 0.74 1.05 -5.74; Si -0.78 -1.10 -5.70; Si 2.16 -0.02 -3.82; Si -0.75 2.04 -3.82; Si 0.72 -2.17 -3.82; Si -2.29 -0.05 -3.82"}}], "run_times": ["rev-vdW-DF2 single points on a crystal at several volumes in VASP, 2 runs (2 to 3 atoms): 390 to 432 s each on 16 vCPUs (AMD EPYC).", "RPBE single points on a crystal at several volumes in VASP, 2 runs (2 to 3 atoms): 37 to 76 s each on 16 vCPUs (AMD EPYC).", "BEEF-vdW single points on a crystal at several volumes in VASP, 2 runs (2 to 3 atoms): 399 to 445 s each on 16 vCPUs (AMD EPYC).", "r²SCAN+rVV10 single points on a crystal at several volumes in VASP, 2 runs (2 to 3 atoms): 148 to 214 s each on 16 vCPUs (AMD EPYC).", "a search with the learned potential PET-MAD, 4 runs (72 atoms): 59 to 201 s each on 16 vCPUs (AMD EPYC, Intel Xeon).", "rev-vdW-DF2 relaxation of a slab in VASP, with the learned potential PET-MAD choosing the steps, 7 runs (72 atoms): 305 to 763 s each on 16 vCPUs (AMD EPYC, Intel Xeon).", "rev-vdW-DF2 single point on a slab in VASP, with Bader's charges by critic2, 5 runs (72 atoms): 428 to 645 s each on 16 vCPUs (AMD EPYC, Intel Xeon).", "RPBE, BEEF-vdW and r²SCAN+rVV10 single points on a slab in VASP, 4 runs (72 atoms): 1,977 to 4,140 s each on 16 vCPUs (AMD EPYC).", "rev-vdW-DF2 test for spin in VASP, 4 runs (72 atoms): 623 to 1,066 s each on 16 vCPUs (AMD EPYC).", "rev-vdW-DF2 relaxation of a molecule, and its single points in four functionals, in VASP, 2 runs (2 to 5 atoms): 132 to 153 s each on 16 vCPUs (AMD EPYC)."]}